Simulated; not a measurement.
{"what": "the As 3d, Si 2p and O 1s XPS lines at a defect", "defect": "a dangling bond on Si, backed by three Si", "passivant": "As in place of the Si", "place": "0.8 Å into the Si₀.₇₅Ge₀.₂₅ from interface 2, strained Si₀.₇₅Ge₀.₂₅(001) under SiO₂", "stack": "SiO₂ on strained Si₀.₇₅Ge₀.₂₅(001)", "model": "The clean cell has 208 atoms and is 10.9 × 10.9 Å in the plane. It repeats 18 Å of Si₀.₇₅Ge₀.₂₅ and 12 Å of amorphous SiO₂, with no vacuum. In the plane the Si₀.₇₅Ge₀.₂₅ has r²SCAN's lattice constant of Si (a = 5.444 Å). The alloy is ordered, but its atoms that bond to the film's anions are all Si, and so are those that bear H. Its band edges are those of a 16-atom cell of another order, which in r²SCAN lay within 0.06 eV (about 10% of the gap) of the mean of six random 64-atom ones. The film is one small, fully bonded network of about 2.2 g/cm³, which stands in for the glass. The channel's atoms with one, two and three bonds to O number 2, 5 and 2 at interface 1, and 2, 5 and 0 at interface 2. The cell has the bonds of a model of SiO₂ on Si(001). That is one of 48 networks that were annealed by switching bonds under a model of springs, with six H atoms on chosen sorts of site. The learned potential PET-MAD relaxed the lowest, and r²SCAN chose among eight for a low energy, a clean gap, a small field in the channel and a usual density. The cell was aged until 47 anneals and pushes with PET-MAD proposed nothing that r²SCAN put 0.01 eV lower. r²SCAN then relaxed its atoms and its period. A real interface has many local structures, and this is only one. The disorder of so small a cell leaves a built-in field of about 0.5 V/nm in the film, in HSE06, which shifts its levels with depth. The alloy's order has two planes of pure Si and two of half Ge in turn, which a trend with depth will follow. The three planes beside interface 2 have no Ge.", "method": "XPS binding energies by ΔSCF in VASP 6.6.1, with plane waves to 420 eV and PAW potentials, in the screened hybrid HSE06, the meta-GGA r²SCAN and the GGA PBEsol, each self-consistent. A binding energy is the total energy with one core electron taken from one atom, less the ground state's, with the atoms held. The valence electrons relax about the hole. The hole is spherical and has no spin, and the other core electrons are frozen, so there are no multiplets, spin–orbit splittings, satellites or widths. The structures were relaxed beforehand in our DFT code's HSE06. The runs have the one k-point (¼, ¼, ¼). The electron leaves the cell, and the hole's periodic images are removed by this study's own solution of Komsa and Pasquarello's model, with the layers' calculated optical permittivities. That leaves a lone hole at its nearest interface, with the thick layer on each side going on for ever, and with any layer of under 8.5 Å between them as it is. No layer has free carriers. The defect has the lowest form that a search found near its site, from starts that were built by rule or proposed by learned potentials. It's named as it was built, and its bonds show what it became. Only a few of the added and near atoms have a hole. Most near ones were picked for a bond to an added atom or for the largest change of their potential in our DFT code, so they aren't typical. Each charge has the spin that a search for lower electronic states found in our DFT code, and keeps it with the hole. Of the charges that stayed at the defect, those given are up to three that HSE06 has lowest as the Fermi level crosses the gap of Si₀.₇₅Ge₀.₂₅, with the one at its top, and the neutral one of a bare O vacancy. None under −4 was tried, and those over +4 only for some impurities and added protons. The defect's own images are removed by that model too, with static permittivities, and its cell is lined up with the clean stack at the far atoms. The PAW files are As_GW, Ge_d_GW, H, O and Si_GW. VASP's warning from BRMIX comes once, as a charged cell's run starts from neutral atoms' densities, and is harmless there. Where mixing didn't settle, a run went on by direct minimisation, and any error from FEXCP is that first try's.", "known_errors": "Against measurements, this study's HSE06 values (r²SCAN's at metals) were off on average by 0.32 eV (28.4%) in 55 shifts of atoms at interfaces or defects (with the right sign in 50 of the 51 of 0.3 eV or more), 0.33 eV (12.1%) in 16 shifts between layers (with the right sign in 16 of the 16 of 0.3 eV or more) and 0.42 eV (42% of a typical shift of 1 eV) in 38 lines counted from another element's or from a metal's Fermi level. Our marks are 25% with nine right signs in ten for each of the first two groups, and 0.5 eV for the third. By those, the first misses. Without GeO₂'s values, whose miss led us to change Ge's PAW file, the first group was 0.29 eV (26.6%) off, and the first misses. 49 more measured values have no calculated one. A measured peak's assignment to a bonding is itself often inferred, and some were measured on another shell, as Ga's and Ge's 3d. Of the shifts in the first two groups, As's 2 were 0.53 eV (54%) off; Si's 36 were 0.20 eV (10.8%) off; O's 12 were 0.50 eV (32.1%) off. As a test of the frozen core, HSE06's shifts between gas molecules were set against all-electron ΔSCF in PySCF: As 3d was, in one shift, 0.16 eV (4%) too large; Si 2p was, on average over 5 shifts, 0.26 eV (12%) too large; O 1s was, on average over 15 shifts, 0.02 eV (1%) off. In r²SCAN, a cell of twice the area moved six shifts in three clean stacks by up to 0.04 eV (4% of a shift of 1 eV), and a 4 × 4 mesh of k-points by up to 0.01. A shift between two layers includes this model's interface dipole. Its error can only be judged from the band offsets, which have the functional's own error too. Over this study's defects the size checks average 0.02, 0.03 and 0.07 eV at charges 0, ±1 and ±2 (about 9, 3 and 6% of the initial-state changes), though far-reaching forms have none. At ±3 and ±4, where few have one, the correction for the defect's images averages 0.4 eV (25%). No higher charge has one, so those are the least sure. ", "conventions": "A shift is positive where the binding energy is higher, and counts from a layer's mean line in the clean stack: Si 2p from that of the Si₀.₇₅Ge₀.₂₅ and O 1s from that of the amorphous SiO₂. A mean line is that of the layer's regular inner atoms, with their mean initial state and the mean screening of up to three of them. A shift's initial-state part is that of the core's Kohn–Sham level in the ground state, and its final-state part is the rest, which comes from how the hole is screened. Each binding energy is calculated as a difference from the same line in a gas, and put on an absolute scale by the measured Si 2p at 107.3 eV in SiH₄ (as given in Ozaki, arXiv:1607.05544, 2016) and O 1s at 539.9 eV in H₂O (as given in Huang, J. Chem. Theory Comput., 20, 7990, 2024). A shift uses no measured value. The valence edge of Si₀.₇₅Ge₀.₂₅ is its bulk's, at the layer's middle in the clean stack, in each functional's own bands, and a crystal's includes spin–orbit coupling. Its distance from this cell's last filled level is our DFT code's, with r²SCAN's for PBEsol. A measurement from the Fermi level is higher by that level's height over the edge. An IAO charge is an atom's charge in our DFT code's intrinsic atomic orbitals, in HSE06, without the hole. Atoms keep their numbers in the clean stack. A depth counts from the plane that divides two layers, which an interface's own atoms can lie on either side of. Both interfaces are strained Si₀.₇₅Ge₀.₂₅(001) under SiO₂. Added atoms follow the last. A change is an atom's binding energy with the defect, less its own in the clean stack. Places in Å count from the defect's centre, with z across the layers.", "mean_lines_of_the_clean_stack": [{"line": "Si 2p", "layer": "Si₀.₇₅Ge₀.₂₅", "inner_atoms": 56, "of_which_a_hole_counts_in_the_mean": 1, "shift_eV": "the zero", "Si 2p binding energy from the valence edge of Si₀.₇₅Ge₀.₂₅, eV": {"HSE06": 99.41, "r²SCAN": 99.53, "PBEsol": 99.84}, "standard_deviation_of_their_initial_state_shifts_in_PBEsol_eV": 0.09, "slope_of_the_layer's_initial_state_shifts_along_z_in_PBEsol_eV_per_nm": -0.04, "part of the line that is screening by the other layers, in the continuum model, eV": 0.02}, {"line": "Si 2p", "layer": "amorphous SiO₂", "inner_atoms": 17, "of_which_a_hole_counts_in_the_mean": 3, "shift_eV": {"HSE06": 4.19, "r²SCAN": 4.3, "PBEsol": 3.9}, "Si 2p binding energy from the valence edge of Si₀.₇₅Ge₀.₂₅, eV": {"HSE06": 103.6, "r²SCAN": 103.83, "PBEsol": 103.75}, "standard_deviation_of_their_initial_state_shifts_in_PBEsol_eV": 0.22, "slope_of_the_layer's_initial_state_shifts_along_z_in_PBEsol_eV_per_nm": 0.67, "part of the line that is screening by the other layers, in the continuum model, eV": -0.24}, {"line": "O 1s", "layer": "amorphous SiO₂", "inner_atoms": 28, "of_which_a_hole_counts_in_the_mean": 3, "shift_eV": "the zero", "O 1s binding energy from the valence edge of Si₀.₇₅Ge₀.₂₅, eV": {"HSE06": 532.59, "r²SCAN": 532.88, "PBEsol": 533.03}, "standard_deviation_of_their_initial_state_shifts_in_PBEsol_eV": 0.15, "slope_of_the_layer's_initial_state_shifts_along_z_in_PBEsol_eV_per_nm": 0.67, "part of the line that is screening by the other layers, in the continuum model, eV": -0.24}], "the_same_atoms_in_the_clean_stack": [{"atom": "Si15", "place": "2.0 Å into the Si₀.₇₅Ge₀.₂₅ from interface 2", "bonds_angstrom": {"Si23": 2.357, "Si7": 2.361, "Si20": 2.378, "Si4": 2.379}, "iao_charge": -0.1, "Si 2p shift, eV": {"HSE06": -0.04, "r²SCAN": -0.05, "PBEsol": -0.06}, "parts_of_PBEsol's_shift_eV": {"initial_state": -0.15, "final_state": 0.09}}, {"atom": "O186", "place": "2.2 Å into the amorphous SiO₂ from interface 2", "bonds_angstrom": {"Si128": 1.606, "Si116": 1.611}, "bond_angles_degrees": [159], "iao_charge": -0.92, "O 1s shift, eV": {"HSE06": -0.09, "r²SCAN": -0.1, "PBEsol": -0.09}, "parts_of_PBEsol's_shift_eV": {"initial_state": 0.15, "final_state": -0.24}}], "with_the_defect": [{"charge": "0", "net_spin_moment_mu_B": 0, "Fermi levels at which our DFT code's HSE06 has it lowest of the charges that stayed at the defect, in eV over the valence edge of Si₀.₇₅Ge₀.₂₅ where that layer comes nearest, in a gap of 0.91 eV": [0.0, 0.91], "place": "0.6 Å into the Si₀.₇₅Ge₀.₂₅ from interface 2", "new_bonds_angstrom": {"Si8–As209": 2.46, "Si15–As209": 2.42, "Si16–As209": 2.43}, "atoms_with_a_hole": [{"atom": "As209", "which": "added", "place": "0.6 Å into the Si₀.₇₅Ge₀.₂₅ from interface 2", "bonds_angstrom": {"Si15": 2.42, "Si16": 2.43, "Si8": 2.459}, "bond_angles_degrees": [101, 102, 102], "iao_charge": -0.16, "As 3d binding energy from the valence edge of Si₀.₇₅Ge₀.₂₅, less that of gaseous AsH₃ from the vacuum, eV": {"HSE06": -8.06, "r²SCAN": -7.95, "PBEsol": -7.69}}, {"atom": "Si15", "which": "bonded to the added As", "place": "2.0 Å into the Si₀.₇₅Ge₀.₂₅ from interface 2", "bonds_angstrom": {"Si23": 2.344, "Si20": 2.388, "Si4": 2.394, "As209": 2.42}, "iao_charge": -0.01, "Si 2p shift, eV": {"HSE06": 0.23, "r²SCAN": 0.21, "PBEsol": 0.18}, "parts_of_PBEsol's_shift_eV": {"initial_state": 0.14, "final_state": 0.04}, "change_eV": {"HSE06": 0.27, "r²SCAN": 0.26, "PBEsol": 0.23}, "parts_of_PBEsol's_change_eV": {"initial_state": 0.29, "final_state": -0.06}}, {"atom": "O186", "which": "3.5 Å from the defect's centre", "place": "2.2 Å into the amorphous SiO₂ from interface 2", "bonds_angstrom": {"Si128": 1.607, "Si116": 1.612}, "bond_angles_degrees": [157], "iao_charge": -0.92, "O 1s shift, eV": {"HSE06": -0.14, "r²SCAN": -0.14, "PBEsol": -0.14}, "parts_of_PBEsol's_shift_eV": {"initial_state": 0.12, "final_state": -0.26}, "change_eV": {"HSE06": -0.05, "r²SCAN": -0.05, "PBEsol": -0.04}, "parts_of_PBEsol's_change_eV": {"initial_state": -0.03, "final_state": -0.01}}], "near_atoms_angstrom": {"As209": [0.0, 0.0, 0.0], "Si15": [-1.78, 0.87, 1.39], "Si16": [0.89, -1.74, 1.44], "Si8": [1.7, 1.76, 0.21], "O175": [-2.2, -2.12, -0.86], "O185": [1.94, 2.24, -1.36], "O186": [-0.34, -2.09, -2.72], "Si23": [-0.56, 2.23, 2.86], "Si24": [2.28, -0.5, 2.84], "Si128": [-1.93, -2.03, -2.46], "Si11": [3.56, 0.87, 1.41], "O146": [2.24, -1.45, -2.88], "Si14": [0.86, 3.53, 1.54], "Si4": [-3.46, 1.98, 0.09], "O167": [-2.57, -0.65, -3.02], "Si6": [2.0, -3.51, 0.31], "O161": [-2.83, 2.71, -1.24]}, "PBEsol's initial-state changes of the near atoms' lines, with no hole, eV": {"Si15 2p": 0.29, "Si16 2p": 0.25, "Si8 2p": 0.22, "O175 1s": -0.02, "O185 1s": 0.03, "O186 1s": -0.03, "Si23 2p": -0.02, "Si24 2p": -0.03, "Si128 2p": -0.02, "Si11 2p": 0.02, "O146 1s": -0.02, "Si14 2p": 0.01, "Si4 2p": 0.01, "O167 1s": -0.02, "Si6 2p": 0.01, "O161 1s": 0.0}}], "agreement_of_the_functionals_on_the_changes": {"margin": 0.1, "all methods": {"on_each_atom's_sign": {"agree": 1, "disagree": 0, "too_close_to_tell": 1}, "on_each_pair's_order": {"agree": 1, "disagree": 0}}, "r²SCAN against HSE06": {"on_each_atom's_sign": {"agree": 1, "disagree": 0, "too_close_to_tell": 1}, "on_each_pair's_order": {"agree": 1, "disagree": 0}, "mean_difference": -0.005, "mean_absolute_difference_as_percent_of_the_mean_size": 3.1, "mean_absolute_difference_in_changes_between_atoms_as_percent_of_their_mean_size": 3.1}, "PBEsol against HSE06": {"on_each_atom's_sign": {"agree": 1, "disagree": 0, "too_close_to_tell": 1}, "on_each_pair's_order": {"agree": 1, "disagree": 0}, "mean_difference": -0.015, "mean_absolute_difference_as_percent_of_the_mean_size": 15.6, "mean_absolute_difference_in_changes_between_atoms_as_percent_of_their_mean_size": 15.6}}, "median minutes for one hole on 32 CPUs, with each functional starting from the last one's orbitals": {"PBEsol": 3.4, "r²SCAN": 4.0, "HSE06": 18.1}, "run_times": ["single points of the ground state in VASP, in PBEsol, then r²SCAN, then HSE06, 2 runs (207 to 208 atoms): 2,430 to 2,526 s each on 32 vCPUs (AMD EPYC, Intel Xeon).", "single points with a core hole in VASP, in PBEsol, then r²SCAN, then HSE06, 12 runs (207 to 208 atoms): 1,120 to 2,847 s each on 32 vCPUs (AMD EPYC, Intel Xeon)."]}